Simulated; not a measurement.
{"formula": "SrTiO3", "space_group": "P4mm", "property": "point defect", "of": {"defect": "interstitial Sr"}, "method": {"name": "HSE06 supercell at one k-point, with the atoms held where r²SCAN left them after a search in PBEsol, and corrected for its size", "program": "VASP 6.6.1, with our DFT code for the band gap and the permittivities, and pydefect 0.10.1 for the correction", "known_error": "This sort of defect wasn't checked systematically, but donors' levels deeper than 0.1 eV were 0.3 eV from measured ones on average, and anion vacancies' 0.5 eV."}, "notes": ["Only its likeliest places were calculated, so a lower one may have been missed. Only the nearest neighbours are listed, so longer bonds may be left out.", "A shallow level's depth isn't the hybrid's own, since the model takes its mass and permittivity from the study in r²SCAN. In such a compound of Ti, HSE06's gap may be too wide as well as too narrow, and the levels' depths err with it.", "The remaining notes are on the crystal's structure and ground state.", "The gap in r²SCAN is typically 20 to 30% too narrow, by our tests."], "caution": "Some of these results are doubtful; see the notes after them.", "values": {"host_band_gap_eV": 3.36, "stable_charges": [2, 1, 0], "further_charges_may_be_stable": true, "transition_levels": [{"charges": "+2/+1", "above_valence_band_eV": 3.36, "below_conduction_band_eV": 0.0, "kind": "shallow donor"}, {"charges": "+1/0", "above_valence_band_eV": 3.36, "below_conduction_band_eV": 0.0, "kind": "shallow donor"}]}, "structure": {"cell": {"a": 3.904, "c": 3.922}, "sites": [["Sr", "1a", 0, 0, 0], ["Ti", "1b", 0.5, 0.5, 0.4965], ["O", "1b", 0.5, 0.5, 0.0161], ["O", "2c", 0.5, 0, 0.516]], "relaxed_in": "r²SCAN", "starting_structure": "a calculated one from the Open Quantum Materials Database"}, "ground_state": {"method": "r²SCAN", "program": "our DFT code", "energy_above_hull_meV_per_atom": 0, "magnetic_order": "none"}, "notes_on_the_results": {"notes": ["By its imaginary polar vibration the perfect crystal would distort at 0 K, and these numbers are for the undistorted form.", "Charges from +2 to 0 were calculated, in a supercell of 60 atoms whose images lie 9.6 Å apart. There, at one mean-value k-point, away from Γ, VASP relaxed six defect structures with PBEsol, and then, with r²SCAN, the best at each charge that the defect held. A relaxation stops, often at its first step in the second functional, once it is predicted to gain under 4 meV more in the first or 8 meV in the second, and that gain is counted. One that runs out of steps may have up to 50 meV left. The size correction (after Kumagai and Oba) uses a static permittivity taken as 109 to over 200 by axis. In our DFT code's perturbation theory with r²SCAN a polar vibration is imaginary, at 51i cm⁻¹, so the crystal has no static permittivity of its own, and that vibration is taken as real and very soft.", "VASP then ran HSE06 on two of the defect's structures and on the perfect cell, with the atoms held. Those are the states that were stable in r²SCAN or might become so, and the hybrid hasn't tested any other charge. The valence-band top is the perfect cell's highest level, moved by r²SCAN's step from its k-point to the true top, and the gap of 3.4 eV is HSE06's by our DFT code.", "As the Fermi level rises through the gap, the defect's charge goes from +2 to +1, then 0. (+2/+1) is shallow: no deeper state of its electron was found, and a hydrogen-like model with a calculated band mass of 0.63 free-electron masses binds it by under 0.01 eV. (+1/0) is shallow: no deeper state of its electron was found, and a hydrogen-like model with a calculated band mass of 0.63 free-electron masses binds it by under 0.01 eV. No negative state was found to be stable in the gap.", "Counting from the valence-band top, the study from r²SCAN's energies, in the same gap, has (+2/+1) shallow, under 0.01 eV from the conduction-band bottom by a hydrogen-like model; (+1/0) shallow, under 0.01 eV from the conduction-band bottom by a hydrogen-like model.", "At a charge of +2, it has 6 O at 2.26 to 2.73 Å and 1 Sr at 2.46 Å, and one Sr atom has moved 1.2 Å away from it.", "In HSE06 some of the charge is in a band at a charge of +1, so that state is left out.", "No run was made at a negative charge, since the search stops where PBEsol shows no level of the defect's own for more electrons, so such a state isn't ruled out.", "These further numbers aren't settled. A state at a charge of +1 isn't counted, since some of the charge is in a band. If it is counted, then by HSE06's own states, at +2 and +1, (+2/+1) lies 0.14 eV inside the conduction band. The energy of so spread an electron depends on the cell. At its one k-point, the perfect crystal's lowest empty level lies 0.32 eV above the conduction-band bottom, and the electron gains up to 0.18 eV by exchange with itself."]}, "run_times": {"this_property": ["Our DFT code, r²SCAN single point, 2 runs (5 atoms): 5 s (128 k-points) and 13 s (588 k-points) on 4 vCPUs.", "Our DFT code, HSE06 single point with band energies (5 atoms, 128 k-points, bands at 2 k-points): 11 s on 16 vCPUs (AMD EPYC).", "Our DFT code, r²SCAN single point with band energies (5 atoms, 384 k-points, bands at 4 k-points): 6 s on 4 vCPUs (AMD EPYC).", "Our DFT code, r²SCAN DFPT Γ-point phonons, permittivity and Born charges with their ground state (5 atoms, 250 k-points, further k-points of its own for the field's response): 21 s on 4 vCPUs (AMD EPYC).", "pydefect, finite-size charge corrections, 8 runs: 2 to 3 s each on 4 vCPUs (AMD EPYC), summing to 22 s.", "Its runs, timed or not, include those on the perfect crystal, and the semilocal search for the defect's structures."]}}